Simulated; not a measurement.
{"material": "Cmce Ga(001) on Pm-3m Pd₃Sn(110)", "family": "joints between two conductors", "design": {"substrate": "Pd3Sn", "film": "Ga", "fit": 1}, "method": "One abrupt interface between two stoichiometric slabs in vacuum, at 0 K, with the film strained to the substrate. Indices are on the axes of each space group's standard setting. Each crystal was relaxed beforehand in r²SCAN+rVV10 in VASP. The learned potential PET-MAD ranked its faces and endings, and with D3 chose the arrangement, and but for magnetic metals and some other magnets set the film's thinning and inner displacements and each slab's far face, which DFT holds as they are. r²SCAN+rVV10 in our DFT code (PAW, 480 eV, dipole correction) relaxed up to 6 Å on each side of the interface, and the same atoms of each slab alone, for up to three pairs of endings. The values are those of the pair with the highest work of separation less the cost of its two cuts, which is the potential's less what the bare slabs gain in DFT.", "check_against_measurements": {"summary": "The works were compared with published values for 30 pairs. The 6 pairs of solid elements, whose values rest on estimated surface energies, were 0.27 J/m² off (root mean square), but the 24 of a metal on a carbide, nitride or boride, mostly measured as liquid drops and then raised by 28% (the median by which the solid metals' calculated surface energies exceed their liquids' measured surface tensions), were 1.3 J/m² too high on average, and their differences hardly beat predicting none (1.15 against 1.26 J/m²). The work functions of 41 faces, nearly all of elements, were 0.31 eV off, and 0.11 eV too low on average. Works between other compounds, and the distance, are unchecked. About a fifth of the library was added after this comparison: most of its magnets, ordered alloys and semimetals, every crystal of over 24 atoms, and those with Pr, Nd or a noble gas.", "properties": {"work of separation": {"bar": "missed, with an error in a change of 1.18 J/m², against a bar of 0.45 and 1.44 for predicting no change", "least_change_taken_as_resolved": "1.45 J/m²"}, "contact potential": {"bar": "missed, with an error in a change of 0.41 eV, against a bar of 0.30 and 0.82 for predicting no change", "least_change_taken_as_resolved": "0.45 eV"}}}, "warnings": ["Nothing tests how far the two crystals would react in time, or whether this interface could be grown. Other faces, endings or oxygen contents can give very different values."], "caution": "Some of these results are doubtful; see the notes after them.", "substrate": {"formula": "Pd3Sn", "space_group": "Pm-3m", "lattice_lengths_A": [3.993, 3.993, 3.993], "face": "(110)", "cells_in_the_ending": 1, "outer_planes_before_relaxing": "Pd₂, PdSn at 1.4 Å, Pd₂ at 2.8 Å", "on_the_relaxed_bare_face": "each element's outermost atom lies at a depth of 0.0 Å for Pd and 1.2 Å for Sn", "bare_work_function_eV": 4.34}, "film": {"formula": "Ga", "space_group": "Cmce", "lattice_lengths_A": [4.465, 7.564, 4.483], "face": "(001)", "cells_in_the_ending": 1, "outer_planes_before_relaxing": "Ga, Ga at 0.8 Å, Ga at 2.2 Å, Ga at 3.0 Å", "note": "The lattice lengths are the unstrained crystal's, and the bare levels the strained film's.", "bare_work_function_eV": 4.27}, "fit": "5 cells of Ga(001) on 4 of Pd₃Sn(110), with [3-10] along [001], in 90.2 Å² and 140 atoms; the film is strained by +4.5% and +2.3% in the plane and −2.3% along its normal", "values": {"work_of_separation_J_per_m2": 3.08, "shortest_distance_across_A": 2.46, "contact_potential_eV": -0.06}, "standard_errors": {}, "definitions": {"work_of_separation_J_per_m2": "The energy to part the interface into two relaxed slabs, with the film still strained.", "shortest_distance_across_A": "The shortest distance between an atom of the substrate and one of the film.", "contact_potential_eV": "The film's work function less the substrate's, on the bare faces that join."}, "search": ["the learned potential PET-MAD, with D3's dispersion, relaxed 32 placings of 3 pairs of endings, and has a work of separation of 3.26 J/m² for this one", "Pd₃Sn ends, before relaxing and in one cell of its face, in Pd₂, PdSn at 1.4 Å, Pd₂ at 2.8 Å", "Ga ends, before relaxing and in one cell of its face, in Ga, Ga at 0.8 Å, Ga at 2.2 Å, Ga at 3.0 Å"], "other_endings": ["in the same DFT with Pd₃Sn ending in Pd, PdSn at 1.4 Å, Pd₂ at 2.8 Å (the cut goes through a plane of Pd₂, and leaves it partly filled, with Pd), which ranks 0.39 J/m² behind: contact potential +0.01 eV and work of separation 2.87 J/m², with a bare work function of 4.26 eV for Pd₃Sn and Ga–Pd nearest across (its joined cell's furthest atom, of Ga, moved 3.59 Å; less sure, for a rearranged joined cell and the start of a reaction or of mixing)", "in the same DFT with Pd₃Sn ending in PdSn, Pd₂ at 1.4 Å, PdSn at 2.8 Å, which ranks 1.19 J/m² behind: contact potential −0.28 eV and work of separation 1.89 J/m², with a bare work function of 4.55 eV for Pd₃Sn and Ga–Pd nearest across (its joined cell's furthest atom, of Ga, moved 0.73 Å)"], "bonding": "shortest distance across 2.46 Å (Ga–Pd, the film's atom first); contacts within 1.17 times their covalent radii and 0.7 Å of both atoms' shortest: Ga–Pd 43.2 per nm² at 2.46–2.94 Å, Ga–Sn 2.2 per nm² at 2.95 Å", "structure": {"cell_A": [[-7.986, 0.0, 0.0], [-3.993, -11.294, 0.0], [0.0, 0.0, 38.4]], "symbols": "Pd Sn Pd Pd Pd Sn Pd Pd Pd Sn Pd Pd Pd Sn Pd Pd Pd Sn Pd Pd Pd Sn Pd Pd Pd Sn Pd Pd Pd Sn Pd Pd Pd Sn Pd Pd Pd Sn Pd Pd Pd Sn Pd Pd Pd Sn Pd Pd Pd Sn Pd Pd Pd Sn Pd Pd Pd Sn Pd Pd Pd Sn Pd Pd Pd Sn Pd Pd Pd Sn Pd Pd Pd Sn Pd Pd Pd Sn Pd Pd Ga Ga Ga Ga Ga Ga Ga Ga Ga Ga Ga Ga Ga Ga Ga Ga Ga Ga Ga Ga Ga Ga Ga Ga Ga Ga Ga Ga Ga Ga Ga Ga Ga Ga Ga Ga Ga Ga Ga Ga Ga Ga Ga Ga Ga Ga Ga Ga Ga Ga Ga Ga Ga Ga Ga Ga Ga Ga Ga Ga", "substrate_atoms": 80, "positions_from_the_learned_potential_A": [[-7.99, -5.64, 6.85], [-7.99, -2.82, 6.81], [-5.99, -1.43, 8.1], [-5.99, -4.21, 8.1], [-7.98, -2.82, 9.56], [-7.98, -5.65, 9.56], [-5.99, -4.24, 10.94], [-5.99, -1.41, 10.94], [-7.99, -5.65, 12.35], [-7.99, -2.82, 12.35], [-5.99, -1.41, 13.76], [-5.99, -4.24, 13.76], [-7.99, -2.84, 15.14], [-7.99, -5.65, 15.15], [-5.98, -4.22, 16.63], [-6.0, -1.4, 16.54], [-8.0, -5.61, 17.95], [-8.03, -2.84, 17.86], [-6.04, -1.48, 19.36], [-5.99, -4.29, 19.7], [-3.99, -5.64, 6.85], [-3.99, -2.82, 6.81], [-2.0, -1.43, 8.1], [-2.0, -4.21, 8.1], [-3.99, -2.82, 9.56], [-3.99, -5.65, 9.56], [-2.0, -4.24, 10.94], [-2.0, -1.41, 10.94], [-3.99, -5.65, 12.35], [-3.99, -2.82, 12.35], [-2.0, -1.41, 13.76], [-2.0, -4.24, 13.76], [-3.99, -2.82, 15.14], [-4.0, -5.65, 15.16], [-2.02, -4.26, 16.59], [-1.97, -1.42, 16.59], [-4.0, -5.64, 18.05], [-3.96, -2.83, 17.9], [-1.91, -1.41, 19.78], [-2.1, -4.15, 19.64], [-7.99, -11.29, 6.85], [-7.99, -8.47, 6.81], [-5.99, -7.07, 8.1], [-5.99, -9.86, 8.1], [-7.98, -8.47, 9.56], [-7.98, -11.29, 9.56], [-5.99, -9.88, 10.94], [-5.99, -7.06, 10.94], [-3.99, 0.0, 12.35], [-7.99, -8.47, 12.35], [-5.99, -7.06, 13.76], [-5.99, -9.88, 13.76], [-7.99, -8.46, 15.12], [-7.98, -11.29, 15.15], [-5.98, -9.87, 16.59], [-5.97, -7.03, 16.58], [-3.95, -0.06, 17.94], [-7.97, -8.46, 17.82], [-6.06, -7.1, 19.46], [-6.05, -9.91, 19.59], [-3.99, -11.29, 6.85], [-3.99, -8.47, 6.81], [-9.98, -7.07, 8.1], [-9.98, -9.86, 8.1], [-3.99, -8.47, 9.56], [-11.98, -11.29, 9.56], [-9.98, -9.88, 10.94], [-9.98, -7.06, 10.94], [0.0, 0.0, 12.35], [-3.99, -8.47, 12.35], [-9.98, -7.06, 13.76], [-9.98, -9.88, 13.76], [-3.99, -8.47, 15.18], [-11.98, -11.29, 15.14], [-9.98, -9.88, 16.58], [-10.01, -7.06, 16.63], [-4.01, -11.26, 17.94], [-4.0, -8.47, 18.03], [-9.99, -7.03, 19.59], [-9.84, -9.83, 19.44], [-7.23, -7.27, 31.54], [-6.06, -4.97, 31.59], [-8.76, -8.38, 29.6], [-5.97, -3.77, 29.12], [-7.8, -7.07, 27.5], [-6.62, -4.96, 26.83], [-8.62, -8.35, 25.37], [-5.71, -3.71, 24.69], [-7.78, -6.76, 23.0], [-6.24, -4.81, 22.25], [-8.02, -8.35, 20.71], [-4.32, -2.76, 20.85], [-3.23, -0.49, 31.54], [-6.06, -9.49, 31.59], [-4.77, -1.61, 29.6], [-5.97, -8.29, 29.12], [-3.81, -0.29, 27.5], [-6.62, -9.48, 26.83], [-4.62, -1.57, 25.37], [-6.04, -8.04, 24.66], [-3.96, -1.2, 22.92], [-7.57, -9.56, 23.05], [-4.11, -0.1, 20.42], [-5.27, -8.36, 21.46], [-3.23, -5.01, 31.54], [-2.07, -2.72, 31.59], [-4.77, -6.13, 29.6], [-1.97, -1.51, 29.12], [-3.81, -4.81, 27.5], [-2.63, -2.7, 26.83], [-4.62, -6.09, 25.37], [-1.81, -1.47, 24.52], [-3.74, -4.92, 23.12], [-2.05, -3.26, 22.09], [-4.07, -5.8, 20.56], [-5.86, -11.16, 21.99], [-11.22, -9.52, 31.54], [-10.05, -7.23, 31.59], [-4.77, -10.64, 29.6], [-9.96, -6.03, 29.12], [-3.81, -9.33, 27.5], [-2.63, -7.22, 26.83], [-4.62, -10.61, 25.37], [-9.77, -5.96, 24.62], [-3.83, -8.69, 23.58], [-10.33, -7.04, 22.15], [-11.79, -11.15, 20.38], [-8.11, -5.57, 20.44], [-7.23, -2.75, 31.54], [-6.06, -0.46, 31.59], [-8.76, -3.87, 29.6], [-9.96, -10.55, 29.12], [-7.8, -2.55, 27.5], [-6.62, -0.44, 26.83], [-8.62, -3.83, 25.37], [-9.59, -10.58, 24.56], [-7.69, -2.74, 23.28], [-7.53, -0.26, 23.08], [-7.8, -2.72, 20.74], [-10.02, -9.75, 21.93]], "relaxed_positions_A": [[-7.99, -5.64, 6.85], [-7.99, -2.82, 6.81], [-5.99, -1.43, 8.1], [-5.99, -4.21, 8.1], [-7.98, -2.82, 9.56], [-7.98, -5.65, 9.56], [-5.99, -4.24, 10.94], [-5.99, -1.41, 10.94], [-7.99, -5.65, 12.35], [-7.99, -2.82, 12.35], [-5.99, -1.41, 13.76], [-5.99, -4.24, 13.76], [-7.99, -2.85, 15.14], [-7.99, -5.65, 15.13], [-5.97, -4.23, 16.64], [-6.02, -1.41, 16.55], [-8.04, -5.6, 17.95], [-8.03, -2.85, 17.86], [-6.04, -1.46, 19.38], [-6.0, -4.29, 19.64], [-3.99, -5.64, 6.85], [-3.99, -2.82, 6.81], [-2.0, -1.43, 8.1], [-2.0, -4.21, 8.1], [-3.99, -2.82, 9.56], [-3.99, -5.65, 9.56], [-2.0, -4.24, 10.94], [-2.0, -1.41, 10.94], [-3.99, -5.65, 12.35], [-3.99, -2.82, 12.35], [-2.0, -1.41, 13.76], [-2.0, -4.24, 13.76], [-3.99, -2.82, 15.15], [-4.0, -5.65, 15.15], [-2.04, -4.26, 16.59], [-1.96, -1.42, 16.59], [-4.02, -5.68, 18.06], [-3.97, -2.84, 17.89], [-1.79, -1.43, 19.73], [-2.25, -4.17, 19.64], [-7.99, -11.29, 6.85], [-7.99, -8.47, 6.81], [-5.99, -7.07, 8.1], [-5.99, -9.86, 8.1], [-7.98, -8.47, 9.56], [-7.98, -11.29, 9.56], [-5.99, -9.88, 10.94], [-5.99, -7.06, 10.94], [-3.99, 0.0, 12.35], [-7.99, -8.47, 12.35], [-5.99, -7.06, 13.76], [-5.99, -9.88, 13.76], [-7.99, -8.46, 15.12], [-7.98, -11.3, 15.13], [-5.99, -9.87, 16.6], [-5.98, -7.03, 16.59], [-3.95, -0.09, 17.92], [-7.97, -8.46, 17.81], [-6.15, -7.07, 19.46], [-6.03, -9.94, 19.55], [-3.99, -11.29, 6.85], [-3.99, -8.47, 6.81], [-9.98, -7.07, 8.1], [-9.98, -9.86, 8.1], [-3.99, -8.47, 9.56], [-11.98, -11.29, 9.56], [-9.98, -9.88, 10.94], [-9.98, -7.06, 10.94], [0.0, 0.0, 12.35], [-3.99, -8.47, 12.35], [-9.98, -7.06, 13.76], [-9.98, -9.88, 13.76], [-4.0, -8.47, 15.18], [-11.98, -11.29, 15.12], [-9.97, -9.89, 16.58], [-10.01, -7.06, 16.62], [-3.99, -11.24, 17.95], [-4.0, -8.47, 18.01], [-9.99, -7.03, 19.58], [-9.78, -9.86, 19.44], [-7.19, -7.21, 31.58], [-6.02, -4.92, 31.63], [-8.73, -8.33, 29.65], [-5.93, -3.72, 29.16], [-7.76, -7.01, 27.54], [-6.58, -4.9, 26.87], [-8.58, -8.29, 25.41], [-5.67, -3.68, 24.71], [-7.67, -6.74, 23.11], [-6.2, -4.82, 22.22], [-8.03, -8.31, 20.76], [-4.44, -2.8, 20.94], [-3.2, -0.43, 31.58], [-6.02, -9.44, 31.63], [-4.73, -1.55, 29.65], [-5.93, -8.23, 29.16], [-3.77, -0.24, 27.54], [-6.58, -9.42, 26.87], [-4.58, -1.51, 25.41], [-5.9, -8.04, 24.75], [-4.1, -1.07, 22.93], [-7.44, -9.51, 23.07], [-4.02, -0.17, 20.38], [-5.3, -8.38, 21.41], [-3.2, -4.95, 31.58], [-2.03, -2.66, 31.63], [-4.73, -6.07, 29.65], [-1.94, -1.46, 29.16], [-3.77, -4.75, 27.54], [-2.59, -2.64, 26.87], [-4.58, -6.03, 25.41], [-1.82, -1.4, 24.51], [-3.69, -4.95, 23.15], [-2.08, -3.21, 22.05], [-4.12, -5.88, 20.58], [-5.87, -11.19, 21.96], [-11.18, -9.47, 31.58], [-10.01, -7.18, 31.63], [-4.73, -10.59, 29.65], [-9.92, -5.98, 29.16], [-3.77, -9.27, 27.54], [-2.59, -7.16, 26.87], [-4.58, -10.55, 25.41], [-9.71, -5.92, 24.67], [-3.78, -8.78, 23.49], [-10.29, -7.04, 22.15], [-11.77, -11.1, 20.39], [-8.17, -5.49, 20.43], [-7.19, -2.69, 31.58], [-6.02, -0.4, 31.63], [-8.73, -3.81, 29.65], [-9.92, -10.49, 29.16], [-7.76, -2.49, 27.54], [-6.58, -0.38, 26.87], [-8.58, -3.77, 25.41], [-9.56, -10.5, 24.61], [-7.65, -2.74, 23.32], [-7.54, -0.27, 23.1], [-7.76, -2.72, 20.79], [-9.88, -9.88, 21.94]], "largest_force_eV_per_A": 0.048}, "notes_on_the_results": {"warnings": ["The joined cell has rearranged, moving an atom of Ga in Ga by 2.3 Å, and another search could end elsewhere."]}, "run_times": ["structure search with the learned potential PET-MAD and D3 (140 atoms): 306 s on 16 vCPUs (Intel Xeon).", "r²SCAN+rVV10 relaxation of a slab in our DFT code, 7 runs (60 to 140 atoms): 72 to 359 s each on 16 vCPUs (AMD EPYC, Intel Xeon).", "r²SCAN+rVV10 single point of a slab in our DFT code, 3 runs (140 atoms): 184 to 389 s each on 60 vCPUs (AMD EPYC, Intel Xeon).", "r²SCAN+rVV10 single point of a slab in our DFT code, 4 runs (60 to 80 atoms): 89 to 202 s each on 16 vCPUs (Intel Xeon)."]}